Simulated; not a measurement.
{"formula": "SrTiAsF", "space_group": "P4/nmm", "property": "electric field gradients and quadrupole couplings", "method": {"name": "r²SCAN", "program": "dft", "known_error": "In our tests on 74 crystals, none a known magnet or with a U, 83 quadrupole couplings lay typically 10% from the measured ones, but small ones can be far off, and in four salts with nearly degenerate d orbitals Fe's Mössbauer splittings were mostly 1.6 to 3 times too large."}, "notes": ["The gradients are for atoms at rest. Vzz is the tensor's principal value of largest size. A coupling is the size of eQVzz/h, for the isotope's tabulated quadrupole moment Q (Stone, IAEA, INDC(NDS)-0833, 2021).", "The gradients are those of the magnetic state, whose order, uneven filling of the orbitals or slight distortion can give a site a gradient or an asymmetry that the structure's symmetry forbids. Where it makes a site's atoms differ, the largest is given. An NQR line leaves out the hyperfine field of that order, which would split it.", "The remaining notes are on the crystal's structure and ground state.", "r²SCAN can give a metal moments that are too large, or that the real one lacks, and can choose the wrong order."], "caution": "Some of these results are doubtful; see the notes after them.", "values": {"sites": {"Sr": {"Vzz_1e21_V_per_m2": -0.54, "asymmetry": 0.0, "isotope": "87Sr", "quadrupole_coupling_size_MHz": 4.0, "highest_NQR_line_MHz": 0.667}, "Ti": {"Vzz_1e21_V_per_m2": 0.34, "asymmetry": 0.0, "isotope": "49Ti", "quadrupole_coupling_size_MHz": 2.02, "highest_NQR_line_MHz": 0.432}, "As": {"Vzz_1e21_V_per_m2": -1.3, "asymmetry": 0.0, "Vzz_axis": "along c", "isotope": "75As", "quadrupole_coupling_size_MHz": 9.8, "highest_NQR_line_MHz": 4.9}, "F": {"Vzz_1e21_V_per_m2": 0.81, "asymmetry": 0.0}}}, "structure": {"origin_choice": 2, "cell": {"a": 4.096, "c": 9.456}, "sites": [["Sr", "2c", 0.25, 0.25, 0.3527], ["Ti", "2a", 0.75, 0.25, 0], ["As", "2c", 0.25, 0.25, 0.8242], ["F", "2b", 0.75, 0.25, 0.5]], "relaxed_in": "r²SCAN", "starting_structure": "a calculated one from the Open Quantum Materials Database"}, "ground_state": {"method": "r²SCAN", "program": "dft", "energy_above_hull_meV_per_atom": 42, "magnetic_order": "ferromagnetic", "kind_of_order_is_decided_in_this_method": false}, "notes_on_the_results": {"notes": ["By Löwdin's projections, As's p orbital along the axis of Vzz holds 1.36 electrons, and the two across it 1.35 each on average. These counts move charge from anions to cations, so they compare only between sites with like neighbours, and to about 0.03 electron. In our tests an imbalance of under 0.2 electron followed the gradient poorly.", "At Sr, Ti and F, a coarser mesh of k-points may change the gradient by up to a quarter, or by 0.04 × 10²¹ V/m² where it is small.", "The remaining notes are on the crystal's structure and ground state.", "The magnetic order is undecided, since the lowest states are too close to rank with confidence."]}, "run_times": {"this_property": ["r²SCAN single point with electric field gradients, 2 runs (8 atoms, spin-polarised): 37 s (1,152 k-points) and 38 s (2,352 k-points) on 16 vCPUs.", "r²SCAN single point (8 atoms, 576 k-points, spin-polarised): 37 s on 4 vCPUs (AMD EPYC).", "Together these used 22 vCPU-minutes."]}}